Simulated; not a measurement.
{"formula": "MoO3", "space_group": "Pc", "property": "Bader charges", "method": {"name": "r²SCAN, with Bader's analysis of the density", "program": "our DFT code", "known_error": "In our tests on over 100 crystals, our DFT code's and VASP's mean charges of an element differed by 0.01 e in the median, and by about 0.3 e at most, in perchlorates, where our DFT code's match a calculation with all the electrons."}, "notes": ["A Bader charge is not an oxidation state: in a salt it's usually smaller, and in an alloy it also counts how the atoms share the space.", "Our own script averages the atoms' charges, and gives any maximum of the density on a bond between two like atoms of a non-metal or metalloid to those atoms.", "The remaining notes are on the crystal's structure and ground state.", "The gap in r²SCAN is typically 20 to 30% too narrow, by our tests."], "caution": "The crystal's structure or ground state is in some doubt; see the notes after the results.", "values": {"mean_charges_e": {"Mo": 2.88, "O": -0.96}, "mean_basin_volumes_Å3": {"Mo": 9.0, "O": 14.8}}, "structure": {"cell": {"a": 5.341, "b": 5.375, "c": 9.215, "beta": 124.83}, "sites": [["Mo", "2a", 0, 0.2418, 0], ["Mo", "2a", 0.4997, 0.2448, 0.4857], ["O", "2a", 0.2611, 0.4668, 0.4858], ["O", "2a", 0.3242, 0.0316, 0.9849], ["O", "2a", 0.3841, 0.2579, 0.264], ["O", "2a", 0.7641, 0.2426, 0.7688], ["O", "2a", 0.8202, 0.4669, 0.0487], ["O", "2a", 0.8862, 0.0355, 0.5488]], "relaxed_in": "r²SCAN", "starting_structure": "a calculated one from the Materials Project"}, "ground_state": {"method": "r²SCAN", "program": "our DFT code", "energy_above_hull_meV_per_atom": 15, "magnetic_order": "none"}, "notes_on_the_results": {"notes": ["The remaining notes are on the crystal's structure and ground state.", "The crystal's relaxation began in space group P1 with 16 atoms in the primitive cell, and ended within 0.03 Å of the higher symmetry of space group Pc.", "The crystal lies 15 meV per atom above another structure of this formula, one from the Materials Project in space group P2_1/c."]}, "run_times": {"this_property": ["Our DFT code, r²SCAN single point with Bader charges (16 atoms, 192 k-points): 20 s on 16 vCPUs (AMD EPYC)."]}}